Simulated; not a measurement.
{"formula": "CaAl2O4", "space_group": "P2_1/c", "property": "point defect", "of": {"defect": "O vacancy", "site": ["O", "4e", 0.4886, 0.6578, 0.5612]}, "method": {"name": "DD-RSH-CAM supercell at one k-point, with the atoms held where r²SCAN left them after a search in PBEsol, and corrected for its size", "program": "VASP 6.6.1, with our DFT code for the band gap and the permittivities, and pydefect 0.10.1 for the correction", "known_error": "Seven anion vacancies' levels were 0.2 eV from measured ones on average."}, "notes": ["Only the nearest neighbours are listed, so longer bonds may be left out.", "In our tests on nine oxides of Zn, Cd or main-group metals, DD-RSH-CAM's gap was always wider than the measured one, by 0.7 eV on average. So this gap may be too wide, and levels may lie nearer one edge or both than is given.", "The remaining notes are on the crystal's structure and ground state.", "The measured crystal that matches it was made under high pressure, and may be only metastable at normal pressure.", "A real form can lie above another if it is made at high pressure or temperature. DFT can also misrank two forms, as r²SCAN puts rutile above anatase, and hcp Co above bcc.", "The gap in r²SCAN is typically 20 to 30% too narrow, by our tests."], "caution": "Some of these results are doubtful; see the notes after them.", "values": {"host_band_gap_eV": 8.53, "stable_charges": [2, 0], "further_charges_may_be_stable": true, "transition_levels": [{"charges": "+2/0", "above_valence_band_eV": 5.35, "below_conduction_band_eV": 3.19}]}, "structure": {"cell": {"a": 7.937, "b": 8.604, "c": 10.274, "beta": 94.99}, "sites": [["Ca", "4e", 0.0008, 0.2141, 0.128], ["Ca", "4e", 0.4653, 0.2413, 0.1461], ["Al", "4e", 0.1787, 0.5559, 0.1388], ["Al", "4e", 0.2255, 0.0591, 0.3682], ["Al", "4e", 0.2934, 0.6081, 0.6162], ["Al", "4e", 0.304, 0.0976, 0.8901], ["O", "4e", 0.0212, 0.5156, 0.8301], ["O", "4e", 0.151, 0.7424, 0.0726], ["O", "4e", 0.2147, 0.0654, 0.0393], ["O", "4e", 0.23, 0.2442, 0.2921], ["O", "4e", 0.2712, 0.0777, 0.5376], ["O", "4e", 0.2844, 0.5752, 0.2974], ["O", "4e", 0.3495, 0.5665, 0.7824], ["O", "4e", 0.4886, 0.6578, 0.5612]], "relaxed_in": "r²SCAN", "starting_structure": "a measured one from the Crystallography Open Database"}, "ground_state": {"method": "r²SCAN", "program": "our DFT code", "energy_above_hull_meV_per_atom": 10, "magnetic_order": "none"}, "notes_on_the_results": {"notes": ["Charges from +2 to 0 were calculated, in a supercell of 112 atoms whose images lie 11.7 Å apart. There, at one mean-value k-point, away from Γ, VASP relaxed ten defect structures with PBEsol, and then, with r²SCAN, the best at each charge that the defect held. A relaxation stops, often at its first step in the second functional, once it is predicted to gain under 4 meV more in the first or 8 meV in the second, and that gain is counted. One that runs out of steps may have up to 50 meV left. The size correction (after Kumagai and Oba) uses a static permittivity of 7.9 to 11.0 by axis. Of three sites it is on the one that is lowest at a charge of +2, by 1.28 and 1.38 eV in PBEsol. Its other charges were started only there, and on another site its levels may differ. Of the eight sites that O has, only three were calculated.", "VASP then ran DD-RSH-CAM on three of the defect's structures and on the perfect cell, with the atoms held. Those are the states that were stable in r²SCAN or might become so, and the hybrid hasn't tested any other charge. The valence-band top is the perfect cell's highest level, moved by r²SCAN's step from its k-point to the true top, and the gap of 8.5 eV is DD-RSH-CAM's by our DFT code. DD-RSH-CAM's share of exact exchange falls from 100% at short range to 36% at long range, which is the inverse of the crystal's electronic permittivity, and is half way between at 0.3 Å.", "As the Fermi level rises through the gap, the defect's charge goes from +2 to 0. (+2/0) lies 5.35 eV above the valence-band top and 3.19 eV below the conduction-band bottom. It takes more than one electron at once (negative U), and there the charge +1 lies 0.40 eV higher. No negative state was found to be stable in the gap.", "Counting from the valence-band top, the study from r²SCAN's energies, in HSE06's gap of 6.3 eV, has (+2/0) at 3.82 eV. That puts (+2/0) 2.44 eV below HSE06's conduction-band bottom.", "At a charge of +2, one Al atom nearby moves 1.1 Å away from the site, and then has 4 O at 1.73 to 2.04 Å, while one other Al atom moves 1.0 Å away from the site. At a charge of 0, its 2 nearest Al (at first 1.75 Å away) move about 0.2 Å inwards.", "No run was made at a negative charge, since the search stops where PBEsol shows no level of the defect's own for more electrons, so such a state isn't ruled out.", "The remaining notes are on the crystal's structure and ground state.", "The crystal lies 10 meV per atom above another structure of this formula, one from the Materials Project in space group P2_1/m."]}, "run_times": {"this_property": ["Our DFT code, r²SCAN DFPT permittivity and Born charges with their ground state (56 atoms, 18 k-points, further k-points of its own for the field's response): 51 s on 16 vCPUs (AMD EPYC).", "Our DFT code, RPA@r²SCAN dielectric matrix at one q-point with its ground state (56 atoms, 1 k-point, 2,916 empty bands, 100 eV screening cutoff): 2.2 min on 16 vCPUs (AMD EPYC).", "Our DFT code, DD-RSH-CAM single point (56 atoms, 8 k-points): 3.6 min on 16 vCPUs (AMD EPYC).", "Our DFT code, DD-RSH-CAM's screened stand-in single point with band energies (56 atoms, 8 k-points, bands at 2 k-points): 4.9 min on 16 vCPUs (AMD EPYC).", "Our DFT code, r²SCAN single point (56 atoms, 18 k-points): 10 s on 16 vCPUs (AMD EPYC).", "Our DFT code, HSE06 single point with band energies (56 atoms, 8 k-points, bands at 2 k-points): 3.9 min on 16 vCPUs (AMD EPYC).", "Our DFT code, r²SCAN single point with band energies (56 atoms, 36 k-points, bands at 4 k-points): 15 s on 16 vCPUs (AMD EPYC).", "Our DFT code, r²SCAN DFPT Γ-point phonons, permittivity and Born charges with their ground state (56 atoms, 18 k-points, further k-points of its own for the field's response): 2.3 min on 16 vCPUs (AMD EPYC).", "pydefect, finite-size charge corrections, 10 runs: 2 to 3 s each on 4 vCPUs (AMD EPYC), summing to 25 s.", "Its runs, timed or not, include those on the perfect crystal, and the semilocal search for the defect's structures."]}}